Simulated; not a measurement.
{"film": "amorphous AlN", "guest": "Re", "charge": "+1", "method": "Plane-wave PAW DFT in our DFT code, at Γ, in fixed periodic cells with one added atom of the guest. Many starts were proposed by a learned potential, and r²SCAN found every structure here, with a cutoff of 330 eV, coarse grids and a held total spin. Energies are single points at those structures, with a free spin and the program's search for lower electronic states, in r²SCAN, r²SCAN+rVV10 and PBEsol at 570 eV, and in HSE06 and DD-PBE0 at 510 eV. (The cutoffs are smooth, and the program's warnings quote their upper ends, 10% higher.) Another method may prefer another site, spin or path than r²SCAN's. DD-PBE0 is PBE0 with 1/ε∞ of exact exchange, here 0.23. A full shell with a wide gap was tested for a magnetic state only in r²SCAN. There is no spin–orbit coupling, and no thermal or zero-point term. A cell's highest filled and lowest empty Kohn–Sham levels are given where they lie at the guest, shifted for its images, which can put them outside the gap.", "cells": "The film is modelled by 6 periodic cells, with no surface, which were chosen from 12 for a low energy and a wide gap. First the learned potential PET-MAD-S 1.6 quenched them from the melt at a median rate of about 100 K/ps, with springs to keep hot anions from pairing. r²SCAN, in an earlier build of our DFT code, then aged each by keeping whichever of over 100 local disturbances lowered it, and r²SCAN+rVV10 relaxed it to zero stress. This record uses 3 of them.", "check_against_measurements": "This film and charge haven't been checked. In the method's main check, which it missed, singly charged ions' barriers in SiO₂ and As₂Se₃ were about a quarter too low. Six looser comparisons were from 56% too low to 31% too high, and four disputed or doubtful measurements were missed by factors of 2 to 9.", "known_errors": "Cells' barriers scatter by a median 21% of their mean. A missed chain leaves a barrier too high, and a missed site too low. Searched twice as hard from another seed, 11 barriers under 2.8 eV moved by a mean of 7% (37% at worst). Higher ones are usually too high: 11 moved by a mean of 12% (39% at worst), mostly downwards. The RPA, at r²SCAN's structures, differed from 113 full shells' barriers by a mean of 4%, and VASP's r²SCAN from 14 barriers by 1%. In cells four times as large, 9 barriers at charge +1 moved by a mean of 1.4%, and 3 other saddles weren't found again. Real films have rarer and deeper traps, and other defects, than a few small cells do.", "film_alone": {"atoms_in_a_cell": {"Al": 54, "N": 54}, "density_g_per_cm3": 3.11, "r²SCAN_permittivity_at_Γ_as_a_median_of_three_cells": {"static": 9.71, "optical": 4.26}, "gap_at_Γ_eV": {"r²SCAN": 2.81, "r²SCAN+rVV10": 2.77, "PBEsol": 2.27, "HSE06": 3.54, "DD-PBE0": 4.12}}, "definitions": "A cell's barrier is the highest top on the lowest chain of hops found that takes the guest from its lowest site to a site at least 10 Å away, and counts from the lowest site. The search, in r²SCAN, pulled the guest from the low sites in many directions, ran elastic bands between some of them, converged the saddles that mattered, and relaxed to both sides of each. The other methods were run only at the first site and r²SCAN's one or two highest tops, so they can miss their own highest. It's that atom's own barrier, with no field and no other defect. The charge is the whole cell's, and the barrier has no correction for its images. The film's strain energy is that of its atoms as they stand, with the guest taken away, over the untouched film. Its lasting change compares the last site with the first, each emptied and relaxed. Two of the film's atoms count as bonded up to 0.33 Å over their covalent radii's sum, unless both are Si, Ge, B or P and they share two or more N, O or C neighbours. A bond is listed as broken or made only if their distance also changes by over 0.5 Å, and a metal's contacts with metals, Si or Ge aren't listed.", "this_charge's_mean_energy_over_the_stablest_at_mid-gap_eV": {"r²SCAN": 0.0, "HSE06": 0.0}, "mean_barrier_eV": {"r²SCAN": 4.35, "r²SCAN+rVV10": 4.33, "PBEsol": 4.04, "HSE06": 4.3, "DD-PBE0": 4.3}, "methods_spread_percent_of_r²SCAN's": 7, "methods_agree_on_the_cells'_order": true, "rates": {"about": "log₁₀ of the rate a second of such a move, from each method's mean barrier, with an assumed prefactor of 10¹³ a second, no field, and the film and the charge unchanged. An error of 0.2 eV is 1.5 powers of ten at 400 °C.", "100 °C": {"r²SCAN": -45.8, "r²SCAN+rVV10": -45.5, "PBEsol": -41.6, "HSE06": -45.1, "DD-PBE0": -45.1, "r²SCAN's_slowest_and_fastest_cells": [-49.8, -38.3]}, "400 °C": {"r²SCAN": -19.6, "r²SCAN+rVV10": -19.4, "PBEsol": -17.2, "HSE06": -19.2, "DD-PBE0": -19.2, "r²SCAN's_slowest_and_fastest_cells": [-21.8, -15.4]}}, "by_cell": {"cell 1": {"search": "9 paths that a learned potential proposed, 373 pulls and 23 bands met 218 sites and 50 converged saddles, in 17,196 force calls, of which the last 4,910 gained little or nothing.", "barrier_eV": {"r²SCAN": 3.8, "r²SCAN+rVV10": 3.76, "PBEsol": 3.76, "HSE06": 3.85, "DD-PBE0": 3.85}, "r²SCAN": {"lowest_site": {"film's_bonds_changed": {"broken": {"Al–N": 3}, "made": {"Al–N": 3}}, "neighbours_Å": "N 1.74, N 1.99, Al 2.54, Al 2.68", "guest's_Bader_charge_e": -0.14, "cell's_moment_μB": 0, "highest_filled_level": {"over_the_film's_valence_edge_eV": 0.63, "share_on_the_guest": 0.65}, "lowest_empty_level": {"over_the_film's_valence_edge_eV": 2.33, "share_on_the_guest": 0.49}, "film's_strain_energy_eV": 6.42, "atoms_within_3.6_Å_of_the_guest_xyz": "N 1.68 -0.38 0.25; N -1.66 -0.14 1.09; Al 0.08 2.34 -1.00; Al 0.60 -0.58 -2.55; Al 1.62 -0.19 2.15; Al -2.53 -1.33 -0.11; N 0.39 -1.62 2.37; N -1.41 -2.82 -0.18; Al 0.05 -3.01 1.10; Al -1.24 -0.88 2.85; N -2.80 -0.44 -1.74; N -1.70 2.54 -1.46; Al -2.39 1.26 2.13; Al -2.12 1.09 -2.52; Al 3.50 -0.08 -0.11; N 0.68 3.48 0.33; N 1.12 -2.44 -2.35; N 2.36 1.51 2.25"}, "highest_top": {"distance_from_the_lowest_site_Å": 4.9, "film's_bonds_changed_since_then": {"broken": {"Al–N": 3}, "made": {"Al–N": 4}}, "neighbours_Å": "N 2.15, N 2.16, N 2.29, Al 2.45, Al 2.62, Al 2.64, N 2.73, N 2.77, Al 2.92", "guest's_Bader_charge_e": 0.06, "cell's_moment_μB": 0.0, "guest's_Hirshfeld_moment_μB": 0.02, "highest_filled_level": {"over_the_film's_valence_edge_eV": 0.89, "share_on_the_guest": 0.51}, "lowest_empty_level": {"over_the_film's_valence_edge_eV": 2.07, "share_on_the_guest": 0.48}, "film's_strain_energy_eV": 2.4, "atoms_within_3.6_Å_of_the_guest_xyz": "N 0.76 -1.75 -1.00; N 0.36 2.10 -0.39; N 1.60 0.03 1.64; Al 2.15 1.16 0.22; Al -1.11 2.23 0.75; Al 1.73 -1.82 0.73; Al -1.33 -2.28 0.00; Al 1.46 -0.47 -2.26; N -0.33 0.39 -2.69; N -1.45 -1.67 1.68; Al -2.31 -0.06 1.80; Al -0.91 2.09 -1.92; N -1.20 1.43 2.33; Al 0.43 0.93 2.98; N 2.74 0.67 -1.45; N -2.48 -1.66 -1.31; Al -1.63 -0.98 -2.84; N 0.91 -2.94 1.85"}, "hops": [{"top_eV": 1.44, "neighbours_at_the_top_Å": "N 1.76, N 1.99, Al 2.47, Al 2.58, N 2.68", "next_site_eV": 0.04, "neighbours_there_Å": "N 1.75, N 2.06, N 2.35, Al 2.40, N 2.76, Al 2.83, Al 3.27", "guest_moves_Å": 0.6, "film's_largest_move_Å": 1.9, "lesser_sites_passed": 1}, {"top_eV": 2.82, "neighbours_at_the_top_Å": "N 1.76, Al 2.28, N 2.32, Al 2.59, Al 2.63, N 2.71, Al 2.71, N 2.72", "next_site_eV": 2.13, "neighbours_there_Å": "N 2.03, N 2.29, N 2.38, N 2.39, Al 2.42, Al 2.48, Al 2.49, Al 2.61, N 2.68, Al 2.75", "guest_moves_Å": 1.7, "film's_largest_move_Å": 1.7}, {"top_eV": 3.16, "neighbours_at_the_top_Å": "N 2.18, N 2.25, N 2.48, Al 2.49, Al 2.50, Al 2.50, N 2.53, Al 2.65, N 2.78", "next_site_eV": 1.91, "neighbours_there_Å": "N 1.83, N 2.11, N 2.36, Al 2.43, Al 2.56", "guest_moves_Å": 2.3, "film's_largest_move_Å": 1.1, "lesser_sites_passed": 2}, {"top_eV": 3.8, "neighbours_at_the_top_Å": "N 2.15, N 2.16, N 2.29, Al 2.45, Al 2.62, Al 2.64, N 2.73, N 2.77, Al 2.92", "next_site_eV": 1.04, "neighbours_there_Å": "N 2.07, N 2.22, N 2.25, N 2.31, Al 2.37, N 2.47, Al 2.51, Al 2.63, N 2.79", "guest_moves_Å": 4.4, "film's_largest_move_Å": 1.5, "lesser_sites_passed": 4}, {"top_eV": 3.74, "neighbours_at_the_top_Å": "N 1.78, N 2.02, Al 2.27, Al 2.46, Al 2.63, N 2.81", "next_site_eV": 1.92, "neighbours_there_Å": "N 2.06, N 2.27, N 2.28, N 2.40, Al 2.41, Al 2.44, N 2.54, Al 2.57, Al 2.65, Al 2.70", "guest_moves_Å": 3.2, "film's_largest_move_Å": 1.1, "lesser_sites_passed": 3}, {"top_eV": 3.66, "neighbours_at_the_top_Å": "N 2.04, N 2.37, N 2.40, N 2.41, Al 2.44, Al 2.46, Al 2.54, Al 2.54, N 2.67, Al 3.01", "next_site_eV": 3.5, "neighbours_there_Å": "N 2.19, N 2.26, N 2.32, Al 2.39, Al 2.40, Al 2.46, N 2.51, N 2.53, Al 2.57, N 2.59", "guest_moves_Å": 1.2, "film's_largest_move_Å": 0.4}], "film's_bonds_changed_at_the_end": {"broken": {"Al–N": 8}, "made": {"Al–N": 6}}, "lasting_change_in_the_film_eV": -0.13}}, "cell 2": {"search": "9 paths that a learned potential proposed, 299 pulls and 23 bands met 216 sites and 40 converged saddles, in 15,846 force calls, of which the last 5,255 gained little or nothing.", "barrier_eV": {"r²SCAN": 4.65, "r²SCAN+rVV10": 4.65, "PBEsol": 4.31, "HSE06": 4.5, "DD-PBE0": 4.51}, "r²SCAN": {"lowest_site": {"film's_bonds_changed": {"broken": {"Al–N": 5}, "made": {"Al–N": 2}}, "neighbours_Å": "N 1.77, N 2.02, Al 2.40, N 2.46, Al 2.52, Al 2.54", "guest's_Bader_charge_e": -0.33, "cell's_moment_μB": 0, "highest_filled_level": {"over_the_film's_valence_edge_eV": 0.14, "share_on_the_guest": 0.41}, "lowest_empty_level": {"over_the_film's_valence_edge_eV": 2.01, "share_on_the_guest": 0.51}, "film's_strain_energy_eV": 5.34, "atoms_within_3.6_Å_of_the_guest_xyz": "N 0.49 0.87 -1.46; N -0.54 -0.85 1.75; Al -2.00 0.85 -1.03; N -0.38 2.11 1.21; Al 2.45 0.61 0.10; Al 1.46 -2.00 -0.53; Al 0.35 -0.87 -2.64; Al -0.61 0.95 2.63; N 2.70 -1.14 0.60; Al -2.38 -1.42 1.13; N -3.05 0.15 0.37; Al 1.14 3.01 0.79; N 2.11 -1.58 -2.28; Al 1.59 2.25 -2.17; N -2.78 -0.44 -2.14"}, "highest_top": {"distance_from_the_lowest_site_Å": 8.2, "film's_bonds_changed_since_then": {"broken": {"Al–N": 3}, "made": {"Al–N": 4}}, "neighbours_Å": "N 1.74, N 2.15, N 2.19, Al 2.30, Al 2.33, Al 2.60", "guest's_Bader_charge_e": 0.0, "cell's_moment_μB": 0, "highest_filled_level": {"over_the_film's_valence_edge_eV": 1.04, "share_on_the_guest": 0.6}, "lowest_empty_level": {"over_the_film's_valence_edge_eV": 2.49, "share_on_the_guest": 0.5}, "film's_strain_energy_eV": 6.58, "atoms_within_3.6_Å_of_the_guest_xyz": "N 0.53 -1.40 0.88; N -0.04 1.25 -1.75; N -0.07 2.08 0.71; Al 0.45 -0.51 -2.19; Al 0.66 0.74 2.11; Al -1.47 2.03 -0.69; N -2.87 0.60 -0.80; Al -0.53 -2.90 0.76; Al 1.49 2.93 -0.13; N -0.97 -1.45 -2.79; N -0.72 0.31 3.21; Al 2.04 -2.41 1.03; Al -2.48 -0.45 -2.33; N 2.21 -0.62 -2.72; N 2.39 0.99 2.50"}, "hops": [{"top_eV": 4.08, "neighbours_at_the_top_Å": "N 1.80, N 2.05, Al 2.31, Al 2.44, Al 2.66, Al 2.84", "next_site_eV": 1.0, "neighbours_there_Å": "N 1.85, N 1.85, Al 2.38, N 2.60, Al 2.67, Al 2.73", "guest_moves_Å": 3.0, "film's_largest_move_Å": 2.0, "lesser_sites_passed": 4}, {"top_eV": 2.99, "top_is": "the highest point of a pull or a band, as no saddle converged", "neighbours_at_the_top_Å": "N 2.00, N 2.01, N 2.38, N 2.45, Al 2.58, Al 2.65, N 2.69, Al 2.79, Al 2.93", "next_site_eV": 1.55, "neighbours_there_Å": "N 2.22, N 2.31, N 2.37, N 2.38, Al 2.43, N 2.48, N 2.54, Al 2.73", "guest_moves_Å": 1.2, "film's_largest_move_Å": 1.1}, {"top_eV": 3.49, "neighbours_at_the_top_Å": "N 1.74, N 2.45, N 2.49, Al 2.54, Al 2.61, N 2.73, Al 2.81", "next_site_eV": 0.43, "neighbours_there_Å": "N 1.85, N 2.22, N 2.31, N 2.50, Al 2.52, Al 2.63", "guest_moves_Å": 2.0, "film's_largest_move_Å": 1.4, "lesser_sites_passed": 2}, {"top_eV": 1.86, "neighbours_at_the_top_Å": "N 1.81, N 2.05, Al 2.47, N 2.73, Al 2.78, Al 2.97", "next_site_eV": 1.16, "neighbours_there_Å": "N 1.80, N 2.32, N 2.37, N 2.65, Al 2.66, Al 2.73, Al 2.73", "guest_moves_Å": 1.5, "film's_largest_move_Å": 0.8, "lesser_sites_passed": 1}, {"top_eV": 4.65, "neighbours_at_the_top_Å": "N 1.74, N 2.15, N 2.19, Al 2.30, Al 2.33, Al 2.60", "next_site_eV": 2.69, "neighbours_there_Å": "N 1.74, N 2.17, N 2.21, Al 2.36, Al 2.37, Al 2.62, Al 2.74", "guest_moves_Å": 1.6, "film's_largest_move_Å": 1.8, "lesser_sites_passed": 1}, {"top_eV": 3.89, "neighbours_at_the_top_Å": "N 1.71, N 2.15, N 2.17, Al 2.37, Al 2.38", "next_site_eV": 1.51, "neighbours_there_Å": "N 2.05, N 2.09, N 2.11, Al 2.39, Al 2.46, Al 2.49, N 2.51, N 2.52, Al 2.54", "guest_moves_Å": 2.3, "film's_largest_move_Å": 1.9, "lesser_sites_passed": 2}], "film's_bonds_changed_at_the_end": {"broken": {"Al–N": 1}, "made": {"Al–N": 3}}, "lasting_change_in_the_film_eV": 0.0}}, "cell 3": {"search": "12 paths that a learned potential proposed, 265 pulls and 9 bands met 177 sites and 51 converged saddles, in 13,200 force calls, of which the last 5,006 gained little or nothing.", "barrier_eV": {"r²SCAN": 4.61, "r²SCAN+rVV10": 4.56, "PBEsol": 4.05, "HSE06": 4.55, "DD-PBE0": 4.55}, "r²SCAN": {"lowest_site": {"film's_bonds_changed": {"broken": {"Al–N": 4}, "made": {"Al–N": 2}}, "neighbours_Å": "N 1.76, N 2.05, Al 2.36, Al 2.43, N 2.44, Al 3.22", "guest's_Bader_charge_e": -0.21, "cell's_moment_μB": 0, "highest_filled_level": {"over_the_film's_valence_edge_eV": 0.1, "share_on_the_guest": 0.37}, "lowest_empty_level": {"over_the_film's_valence_edge_eV": 1.3, "share_on_the_guest": 0.48}, "film's_strain_energy_eV": 5.7, "atoms_within_3.6_Å_of_the_guest_xyz": "N 1.13 -1.28 0.43; N -0.85 1.75 0.64; Al 0.93 -0.02 -2.17; Al -1.66 -1.43 -1.05; N -0.12 1.46 -1.94; Al 0.02 -2.83 0.43; Al 0.04 2.81 -0.75; Al -2.19 -1.42 1.89; Al -0.01 2.53 2.07; Al 2.89 -1.17 1.04; Al -1.80 1.21 -2.52; Al -2.66 1.61 1.33; N -0.70 -2.63 2.07; N -2.61 -0.39 -2.19; N -3.09 -1.58 0.26; N 1.72 2.00 2.42"}, "highest_top": {"distance_from_the_lowest_site_Å": 4.2, "film's_bonds_changed_since_then": {"broken": {"Al–N": 1}, "made": {"Al–N": 3}}, "neighbours_Å": "N 1.98, N 2.15, N 2.17, Al 2.37, Al 2.39, Al 2.59, Al 2.60, Al 3.05", "guest's_Bader_charge_e": 0.01, "cell's_moment_μB": 0.0, "guest's_Hirshfeld_moment_μB": 0.02, "highest_filled_level": {"over_the_film's_valence_edge_eV": 1.24, "share_on_the_guest": 0.57}, "film's_strain_energy_eV": 2.77, "atoms_within_3.6_Å_of_the_guest_xyz": "N -0.68 0.34 -1.83; N 0.02 -2.00 0.79; N -1.16 0.75 1.68; Al 1.15 1.01 -1.81; Al -0.07 -0.85 2.24; Al -1.68 -1.97 0.02; Al -0.15 2.40 1.00; N 2.61 0.06 -1.11; N 1.70 -0.06 2.27; N 0.58 2.68 -0.90; Al -2.73 0.68 0.63; Al 2.93 0.27 0.78; Al -2.24 -0.70 -1.98; Al -1.26 2.12 -1.94; N -3.17 -0.89 -0.28; N -2.67 2.00 -0.77; N -1.42 -2.53 -1.91"}, "hops": [{"top_eV": 4.24, "neighbours_at_the_top_Å": "N 1.79, N 2.01, N 2.54, Al 2.56, Al 2.58, Al 3.02", "next_site_eV": 2.79, "neighbours_there_Å": "N 1.74, N 1.96, Al 2.51, Al 2.63, Al 3.15", "guest_moves_Å": 2.7, "film's_largest_move_Å": 2.0, "lesser_sites_passed": 1}, {"top_eV": 3.85, "neighbours_at_the_top_Å": "N 1.77, N 2.21, N 2.25, Al 2.53, Al 2.55, Al 2.64", "next_site_eV": 2.45, "neighbours_there_Å": "N 1.98, N 2.21, N 2.37, Al 2.44, Al 2.44, N 2.44, Al 2.44, N 2.50", "guest_moves_Å": 1.3, "film's_largest_move_Å": 1.7, "lesser_sites_passed": 1}, {"top_eV": 4.61, "neighbours_at_the_top_Å": "N 1.98, N 2.15, N 2.17, Al 2.37, Al 2.39, Al 2.59, Al 2.60, Al 3.05", "next_site_eV": 2.94, "neighbours_there_Å": "N 2.21, N 2.29, N 2.32, N 2.33, Al 2.36, Al 2.40, Al 2.45, N 2.46, N 2.52, Al 2.58", "guest_moves_Å": 1.9, "film's_largest_move_Å": 1.2, "lesser_sites_passed": 3}, {"top_eV": 3.66, "neighbours_at_the_top_Å": "N 2.04, N 2.11, N 2.39, N 2.45, Al 2.47, Al 2.54, Al 2.58, N 2.59, Al 2.77", "next_site_eV": 2.38, "neighbours_there_Å": "N 1.80, N 2.12, N 2.19, Al 2.54, Al 2.57, Al 2.57, N 2.68", "guest_moves_Å": 1.2, "film's_largest_move_Å": 1.1, "lesser_sites_passed": 1}, {"top_eV": 4.25, "top_is": "the highest point of a pull or a band, as no saddle converged", "neighbours_at_the_top_Å": "N 1.88, N 2.18, N 2.25, N 2.36, Al 2.40, Al 2.62, N 2.75", "next_site_eV": 2.4, "neighbours_there_Å": "N 1.79, N 2.17, N 2.31, N 2.34, Al 2.42, Al 2.48", "guest_moves_Å": 2.3, "film's_largest_move_Å": 1.7, "lesser_sites_passed": 1}, {"top_eV": 4.01, "neighbours_at_the_top_Å": "N 1.81, N 2.21, N 2.42, Al 2.43, Al 2.60, Al 2.65", "next_site_eV": 3.8, "neighbours_there_Å": "N 1.92, N 2.35, Al 2.48, N 2.50, Al 2.56, Al 2.56, N 2.57, N 2.57", "guest_moves_Å": 2.4, "film's_largest_move_Å": 1.1, "lesser_sites_passed": 2}], "film's_bonds_changed_at_the_end": {"broken": {"Al–N": 6}, "made": {"Al–N": 5}}, "lasting_change_in_the_film_eV": -0.5}}}, "doubts": ["Some of these results are doubtful; see the notes after them."], "notes_on_the_results": {"doubts": ["At the highest top in cell 1, the state in HSE06 and DD-PBE0 has a moment of about 2 μB, but the structure was found with 0."]}, "run_times": ["further relaxations at one charge, in r²SCAN at the searches' cutoff, in our DFT code, 3 runs (109 atoms): 66 to 89 s each on one H100.", "a stretch of the search for hops, in r²SCAN at the searches' cutoff, in our DFT code, 7 runs (109 atoms): 350 to 1,033 s each on one H100.", "searches for saddles and their ends with a learned potential, and not DFT, 6 runs (109 atoms): 423 to 627 s each on one shared H100.", "saddles from proposed paths, in r²SCAN at the searches' cutoff, in our DFT code, 3 runs (109 atoms): 178 to 292 s each on one H100.", "bands that could complete a lower chain, in r²SCAN at the searches' cutoff, in our DFT code, 2 runs (109 atoms): 48 to 64 s each on one H100.", "single points in r²SCAN, with the search for lower states, in our DFT code, 12 runs (108 to 109 atoms): 30 to 1,633 s each on 8 vCPUs (AMD EPYC 9755).", "single points in r²SCAN, then r²SCAN+rVV10, then PBEsol, with the search for lower states, in our DFT code, 7 runs (109 atoms): 197 to 739 s each on 8 vCPUs (AMD EPYC 9755).", "single points in HSE06, then DD-PBE0, with the search for lower states, in our DFT code, 7 runs (109 atoms): 25 to 76 s each on one H100.", "relaxations of the film with the guest taken out, in r²SCAN at the searches' cutoff, in our DFT code, 3 runs (108 atoms): 113 to 480 s each on 4 vCPUs (AMD EPYC 9755)."]}